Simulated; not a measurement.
{"material": "a (101) superlattice of rutile TiO₂ and GeO₂, with 1 and 1 planes of cations in turn, stress-free", "wanted": "its energy against competing phases", "series": ["a (101) superlattice of rutile TiO₂ and another oxide, with 1 and 1 planes of cations in turn, stress-free: that oxide changes", "a (hkl) superlattice of rutile TiO₂ and GeO₂, with 1 and 1 planes of cations in turn, stress-free: the layers' plane changes", "a (101) superlattice of rutile TiO₂ and GeO₂, stress-free: the number of planes of each changes"], "method": "Plane-wave PAW DFT in VASP 6.6.1 (a patched build, r10), at 0 K and without spin, in a neutral periodic cell, Ti₄Ge₄O₁₆. It has a cutoff of 600 eV, mostly the GW potentials, a correction for Pulay stress, and 12 k-points, moved a quarter of a step off Γ. The learned potential PET-MAD searched for distortions from 34 shaken starts, and PBEsol relaxed its lowest minimum. Each functional relaxed the atoms and the lattice itself, and went on downhill wherever a vibration at Γ was unstable, alone or with a strain, whose stiffness was taken from the learned potential. So only distortions with this cell's period were tried. Each other phase has its own search and relaxations, in a cell and on a k-mesh of its own. HSE06's energies are for the r²SCAN+rVV10 structures, as PBEsol's on a fine k-mesh plus the hybrid's change from it on a coarse one.", "definitions": "A formula unit is that of the undoped host, TiO₂, with its share of any added or missing atoms. Energies have no zero-point or thermal part, and no surfaces. A cell's framework is the bonds of the cations on Ti's sites, up to 1.3 times each one's mean length. The cell counts as its phase while it keeps most of the ideal framework's bonds, gains few others, and keeps roughly its shape, so it may be tilted, distorted, or rebuilt around a dopant. Coordinations are Hoppe's effective ones. Other compounds of these elements, which weren't tried, may lie lower.", "known_errors": ["Against measurements, where the first method is judged by marks that were set beforehand.", "The enthalpy from undoped rutile to anatase, brookite and α-PbO₂-type TiO₂, in r²SCAN+rVV10, PBEsol, the LDA and HSE06: 3 changes are off by 169%, 287%, 240% and 305% of their mean size (mark 50%); the sign is right in 0, 0, 0 and 0 of 3 (mark 100%). That misses.", "No superlattice has a check against measurements.", "No energy of splitting has a check against measurements.", "In four cases, finer k-meshes moved these energies by up to 1.5 meV per formula unit (6% of that difference), and HSE06's by up to 4 meV (1% of that one).", "The learned potential slightly favours polar forms. Of the first 135 cells that were searched again from another seed, two ended lower, by 1 and 4 meV per formula unit. "], "a_formula_unit_could_split_into": {"rutile TiO₂": 0.5, "rutile GeO₂": 0.5}, "its energy over the compounds into which it could split, in meV per formula unit": {"r²SCAN+rVV10": 115.2, "PBEsol": 114.5, "LDA": 122.3, "HSE06": 117.2, "methods_agree_on_the_sign": "yes"}, "each_phase_in_r²SCAN+rVV10": {"rutile": {"space_group": "P2_1/c", "a_b_c_A": [4.474, 4.481, 2.94], "volume_per_formula_unit_A3": 29.47, "mean_bond_A_and_coordination": {"Ti": [1.951, 6.0], "Ge": [1.896, 6.0]}, "framework's_bonds": {"ideal": 48, "lost": 0, "new": 0}, "largest_shift_from_an_ideal_site_A": 0.06, "HSE06_gap_eV": 3.25}, "rutile TiO₂": {"space_group": "P4_2/mnm", "a_b_c_A": [4.584, 4.584, 2.951], "volume_per_formula_unit_A3": 31.0, "mean_bond_A_and_coordination": {"Ti": [1.954, 6.0]}, "framework's_bonds": {"ideal": 48, "lost": 0, "new": 0}, "largest_shift_from_an_ideal_site_A": 0.0, "HSE06_gap_eV": 3.4}, "rutile GeO₂": {"space_group": "P4_2/mnm", "a_b_c_A": [4.404, 4.404, 2.875], "volume_per_formula_unit_A3": 27.87, "mean_bond_A_and_coordination": {"Ge": [1.887, 6.0]}, "framework's_bonds": {"ideal": 48, "lost": 0, "new": 0}, "largest_shift_from_an_ideal_site_A": 0.0, "HSE06_gap_eV": 3.77}}, "run_times": ["a search with the learned potential PET-MAD, 3 runs (24 atoms): 45 to 69 s each on 16 vCPUs (AMD EPYC).", "PBEsol relaxation in VASP, 8 runs (24 atoms): 174 to 577 s each on 16 vCPUs (AMD EPYC, Intel Xeon).", "PBEsol forces on displaced atoms in VASP, 11 runs (24 atoms): 512 to 945 s each on 16 vCPUs (AMD EPYC, Intel Xeon).", "r²SCAN+rVV10 relaxation in VASP, 5 runs (24 atoms): 936 to 1,492 s each on 16 vCPUs (AMD EPYC, Intel Xeon).", "PBEsol permittivity and Born charges by perturbation theory in VASP, 4 runs (24 atoms): 674 to 1,226 s each on 16 vCPUs (AMD EPYC, Intel Xeon).", "r²SCAN+rVV10 forces on displaced atoms in VASP, 6 runs (24 atoms): 676 to 1,304 s each on 16 vCPUs (AMD EPYC, Intel Xeon).", "r²SCAN+rVV10 forces on a crystal that slides across the grid in VASP, 4 runs (24 atoms): 154 to 1,227 s each on 16 vCPUs (AMD EPYC, Intel Xeon).", "r²SCAN+rVV10 relaxation under constant forces in VASP (24 atoms): 866 s on 16 vCPUs (AMD EPYC).", "r²SCAN+rVV10 levels on a fine mesh in VASP (24 atoms): 392 s on 16 vCPUs (Intel Xeon).", "PBEsol relaxation under constant forces in VASP (24 atoms): 367 s on 16 vCPUs (AMD EPYC).", "PBEsol levels on a fine mesh in VASP, 4 runs (24 atoms): 126 to 382 s each on 16 vCPUs (AMD EPYC, Intel Xeon).", "LDA relaxation in VASP, 3 runs (24 atoms): 311 to 877 s each on 16 vCPUs (AMD EPYC).", "LDA forces on displaced atoms in VASP, 3 runs (24 atoms): 286 to 407 s each on 16 vCPUs (AMD EPYC, Intel Xeon).", "LDA permittivity and Born charges by perturbation theory in VASP (24 atoms): 905 s on 16 vCPUs (AMD EPYC).", "LDA relaxation under constant forces in VASP (24 atoms): 229 s on 16 vCPUs (AMD EPYC).", "LDA levels on a fine mesh in VASP (24 atoms): 294 s on 16 vCPUs (AMD EPYC).", "HSE06 single point in VASP, 3 runs (24 atoms): 557 to 716 s each on 32 vCPUs (AMD EPYC, Intel Xeon).", "dielectric-dependent hybrid single point in VASP (24 atoms): 701 s on 32 vCPUs (Intel Xeon)."]}